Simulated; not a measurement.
{"formula": "YCo2Al", "space_group": "Pmma", "property": "electric field gradients and quadrupole couplings", "method": {"name": "r²SCAN", "program": "dft", "known_error": "In our tests on 74 crystals, none a known magnet or with a U, 83 quadrupole couplings lay typically 10% from the measured ones, but small ones can be far off, and in four salts with nearly degenerate d orbitals Fe's Mössbauer splittings were mostly 1.6 to 3 times too large."}, "notes": ["The gradients are for atoms at rest. Vzz is the tensor's principal value of largest size. A coupling is the size of eQVzz/h, for the isotope's tabulated quadrupole moment Q (Stone, IAEA, INDC(NDS)-0833, 2021). A site's number counts its element's sites in the structure's order.", "The gradients are those of the magnetic state, whose order, uneven filling of the orbitals or slight distortion can give a site a gradient or an asymmetry that the structure's symmetry forbids. Where it makes a site's atoms differ, the largest is given. An NQR line leaves out the hyperfine field of that order, which would split it.", "The remaining notes are on the crystal's structure and ground state.", "r²SCAN puts the magnetic metals Cr, Fe and Co too low in energy beside many of their compounds, so one that has been made can seem unstable, most of all where that element is among its competing phases.", "r²SCAN can give a metal moments that are too large, or that the real one lacks, and can choose the wrong order."], "caution": "Some of these results are doubtful; see the notes after them.", "structure": {"cell": {"a": 4.895, "b": 3.965, "c": 6.904}, "sites": [["Y", "2e", 0.25, 0, 0.3111], ["Co", "2b", 0, 0.5, 0], ["Co", "2e", 0.25, 0, 0.9019], ["Al", "2f", 0.25, 0.5, 0.6665]], "relaxed_in": "r²SCAN", "starting_structure": "a calculated one from the Alexandria database"}, "values": {"sites": {"Y": {"Vzz_1e21_V_per_m2": 4.25, "asymmetry": 0.2}, "Co1": {"Vzz_1e21_V_per_m2": 4.83, "asymmetry": 0.52, "isotope": "59Co", "quadrupole_coupling_size_MHz": 49.1, "highest_NQR_line_MHz": 10.2}, "Co2": {"Vzz_1e21_V_per_m2": -3.2, "asymmetry": 0.67, "isotope": "59Co", "quadrupole_coupling_size_MHz": 32.5, "highest_NQR_line_MHz": 6.63}, "Al": {"Vzz_1e21_V_per_m2": 1.51, "asymmetry": 0.2, "Vzz_axis": "along a", "isotope": "27Al", "quadrupole_coupling_size_MHz": 5.34, "highest_NQR_line_MHz": 1.59}}}, "ground_state": {"method": "r²SCAN", "program": "dft", "energy_above_hull_meV_per_atom": 32, "magnetic_order": "ferromagnetic", "kind_of_order_is_decided_in_this_method": false}, "notes_on_the_results": {"notes": ["By Löwdin's projections, Al's p orbital along the axis of Vzz holds 0.80 electrons, and the two across it 0.88 each on average. These counts move charge from anions to cations, so they compare only between sites with like neighbours, and to about 0.03 electron. In our tests an imbalance of under 0.2 electron followed the gradient poorly.", "At Y, Co1 and Co2, a coarser mesh of k-points may change the gradient by up to a quarter, or by 0.04 × 10²¹ V/m² where it is small.", "The remaining notes are on the crystal's structure and ground state.", "The magnetic order is undecided, since the lowest states are too close to rank with confidence."]}, "run_times": {"this_property": ["r²SCAN single point with electric field gradients, 2 runs (8 atoms, spin-polarised): 59 s (1,400 k-points) and 2.1 min (2,880 k-points) on 16 vCPUs (AMD EPYC).", "r²SCAN single point (8 atoms, 660 k-points, spin-polarised): 42 s on 16 vCPUs (AMD EPYC).", "Together these used 60 vCPU-minutes."]}}